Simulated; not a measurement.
{"formula": "ScTi3Co2", "space_group": "Pmc2_1", "property": "a calculation that gave no result", "of": {"calculation": "magnetocrystalline anisotropy", "settings": {"functional": "r2SCAN", "self-consistent": false}}, "method": {"name": "magnetocrystalline anisotropy, for the crystal as relaxed in r²SCAN", "program": "dft"}, "notes": ["The remaining notes are on the crystal's structure and ground state.", "r²SCAN puts the magnetic metals Cr, Fe and Co too low in energy beside many of their compounds, so one that has been made can seem unstable, most of all where that element is among its competing phases.", "r²SCAN can give a metal moments that are too large, or that the real one lacks, and can choose the wrong order."], "structure": {"cell": {"a": 3.052, "b": 8.147, "c": 7.587}, "sites": [["Sc", "2a", 0, 0.0903, 0], ["Ti", "2a", 0, 0.295, 0.3663], ["Ti", "2b", 0.5, 0.202, 0.6651], ["Ti", "2b", 0.5, 0.4491, 0.0414], ["Co", "2a", 0, 0.4117, 0.7597], ["Co", "2b", 0.5, 0.0815, 0.2833]], "relaxed_in": "r²SCAN", "starting_structure": "a calculated one from the Alexandria database"}, "ground_state": {"method": "r²SCAN", "program": "dft", "energy_above_hull_meV_per_atom": 140, "magnetic_order": "antiferromagnetic"}, "notes_on_the_results": {"notes": ["The anisotropy is not settled, since the spins' response to spin–orbit coupling comes out unstable. An unstable response may be the method's fault, or the calculated collinear order may be no minimum."]}, "run_times": {"this_calculation": ["r²SCAN single point with force-theorem magnetic anisotropy, stopped by an error, 3 runs (12 atoms, 216 k-points, spin-polarised): 1.7 to 4.3 min each on 16 vCPUs, summing to 9.6 min."]}}